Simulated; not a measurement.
{"step": "CH3CH2C(O)CHCHCHCH* → CH3CH2C(O)CCHCHCH* + H*", "face": "Co(0001)", "about": "Part of a network of reactions for the thermal atomic layer deposition of Co on itself. The slab was cut from the crystal at rev-vdW-DF2's lattice (a = 2.478, c = 4.003 Å), and is 6.0 Å thick, with its lowest 50% of atoms held. It's a magnet in rev-vdW-DF2, with up to 1.7 μB on an atom, and the learned potentials that proposed its structures take no spin. In rev-vdW-DF2's tests of this slab with Cl, CO and an adatom, a finer k-mesh than the energies' moved an energy of adsorption by up to 0.02 eV (1.2%), a wider cell (where the site was the same) by 0.01 eV (0.7%), and more held layers by 0.02 eV (0.9%), where the percentages are of those energies' mean size. r²SCAN+rVV10 makes the clean slab a stronger magnet than rev-vdW-DF2 does (1.80 μB an atom against 1.67), and can stand apart on it: counted from CH₄ and H₂, it puts a C atom 0.67 eV higher, against at most 0.13 on the pure metals without spin.", "method": "Plane-wave PAW DFT in our DFT code. rev-vdW-DF2 made the structures and vibrations, from starts that learned potentials proposed, and r²SCAN+rVV10, optB88-vdW and RPBE are single points on those structures. optB88-vdW is close kin to rev-vdW-DF2, so their agreement shows little, and RPBE has no dispersion, so it binds large fragments too weakly. A star marks what is adsorbed. Each fragment is alone in its cell on a clean face, where a film that grows is crowded and rough. Energies are electronic, with no zero-point energy unless they say so. The slab is Co64, with its lowest 32 atoms held, in a cell of 0.85 nm² by 25 Å, with a dipole correction. Its k-mesh is 2×2 shifted for structures and 3×3 shifted for energies, which are extrapolated from a Gaussian smearing of 0.2 eV. Each energy had a search for lower electronic states. rev-vdW-DF2's also tested for a magnet, and the other methods have spin only where it found one. Wavenumbers are with the slab held still, so by the reduced mass the stretch of a bond to one of its atoms is too low, by up to about half where that atom is much the lighter. Reactants and products are each at their lowest found, and apart, from runs that aren't among those timed here. Atoms count as bonded within 1.22 times the sum of their covalent radii plus 0.1 Å, and hollows of different stacking aren't told apart.", "search": "The learned potential PET-MAD began 18 scans and 40 guesses with the bonds half made, and refined the lowest, which it also tried at 24 other places. Another learned potential climbed from 32 copies of the lowest tops. DFT tried 1 of the lowest paths, and a lower one may exist. Moves between sites and conformers are taken to be faster than the step. One calculator jumped between all these structures, which is the likely cause of any warning on its trajectory's energy.", "known_errors": ["Against 15 barriers of small molecules on Ru, Rh, Ir and NiAl, derived from measurements (three are those of functionals that match molecular beams, one of them RPBE), the mean absolute error was 0.41 eV (46% of the mean size) in rev-vdW-DF2, 0.50 (55%) in r²SCAN+rVV10, 0.35 (39%) in optB88-vdW and 0.16 (18%) in RPBE. On average rev-vdW-DF2 put the 7 from the gas 0.56 eV (77%) too low, the 5 splittings on the surface 0.29 eV (31%) too low and the 3 recombinations 0.28 eV (22%) too high. In rev-vdW-DF2, 29 differences between them of over 0.2 eV (0.87 on average) were 58% off, and 86% had the right sign. So rev-vdW-DF2 missed our pass mark (0.2 eV and 25%, with differences under 50% off and 85% right in sign). RPBE met it. Trends between faces are barely tested. No measured case had a halogen, a precursor or a large ligand, or was on Mo or a silicide.", "A random 162 steps were searched again on PET-MAD alone, about three times as hard and from another seed. In rev-vdW-DF2 its top was over 0.1 eV lower (about 14% of a typical barrier) in 24, and that much higher in 11. Only 10 of the lower ones were converged saddles that lead to the products, and those were at most 0.5 eV lower.", "As a test of the program alone, VASP made r²SCAN+rVV10 single points on the same structures for 1099 steps of smaller fragments without spin. Its barriers differed from our DFT code's by a mean 0.004 eV (0.6% of their mean size), and by at most 0.03."], "outcome": "The top is a saddle that was converged on DFT's forces, with a negative curvature along its mode. DFT relaxations from its two sides gave the structures before and after it. Those could stop at 0.05 eV/Å, so either may be a shelf and no true minimum.", "top_above_the_reactants_eV": {"rev-vdW-DF2": 0.62, "r²SCAN+rVV10": 0.84, "optB88-vdW": 0.7, "RPBE": 0.67, "range": "0.22 eV, 31% of their mean size (0.22 eV without RPBE)"}, "reaction_energy_eV": {"rev-vdW-DF2": -0.16, "r²SCAN+rVV10": -0.18, "optB88-vdW": -0.08, "RPBE": -0.03, "range": "0.15 eV, 133% of their mean size (0.10 eV without RPBE)", "signs": "too near zero to tell"}, "rates": {"about": "By transition-state theory, at kT/h over the highest in free energy of the top and the two sides, with no tunnelling, diffusion or count of equivalent paths. Where two fragments meet, a constant is per site, and is to be multiplied by both coverages. The adsorbate's atoms vibrate harmonically on a rigid slab, with imaginary modes and those under 50 cm⁻¹ raised to that, which understates the entropy of what is loosely bound.", "°C": [200, 300, 400], "forward": {"rev-vdW-DF2_zero_point_change_to_the_top_eV": -0.16, "rev-vdW-DF2_prefactor_over_the_top_at_300_°C_per_s": "7.4e+12", "log10_rate_constant_per_s": {"rev-vdW-DF2": [7.9, 8.8, 9.5], "r²SCAN+rVV10": [5.6, 6.9, 7.9], "optB88-vdW": [7.0, 8.1, 8.8], "RPBE": [7.3, 8.4, 9.1], "range": [2.3, 1.9, 1.6], "range_without_RPBE": [2.3, 1.9, 1.6]}}, "backward": {"rev-vdW-DF2_zero_point_change_to_the_top_eV": -0.03, "rev-vdW-DF2_prefactor_over_the_top_at_300_°C_per_s": "1.2e+13", "log10_rate_constant_per_s": {"rev-vdW-DF2": [5.0, 6.5, 7.5], "r²SCAN+rVV10": [2.4, 4.4, 5.7], "optB88-vdW": [5.0, 6.5, 7.5], "RPBE": [5.8, 7.1, 8.1], "range": [3.4, 2.7, 2.4], "range_without_RPBE": [2.6, 2.1, 1.8]}}}, "in_rev-vdW-DF2": {"apart": {"CH3CH2C(O)CHCHCHCH*": "C to 3 Co; C to 1 Co (×4); O to 2 Co", "CH3CH2C(O)CCHCHCH*": "C to 3 Co (×2); C to 1 Co (×3); O to 2 Co", "H*": "H to 3 Co"}, "along_the_path": {"before": {"eV_against_the_top_on_the_structures_mesh": -0.43, "parting_C7–H8_Å": 1.15, "bonded": "C to 3 Co (×2); C to 1 Co (×3); H to 1 Co; O to 2 Co"}, "top": {"eV_against_the_top_on_the_structures_mesh": 0.0, "parting_C7–H8_Å": 1.67, "bonded": "C to 3 Co (×2); C to 1 Co (×3); H to 1 Co; O to 2 Co"}, "after": {"eV_against_the_top_on_the_structures_mesh": -0.4, "parting_C7–H8_Å": 2.66, "bonded": "C to 3 Co (×2); C to 1 Co (×3); H to 3 Co; O to 2 Co"}}, "at_the_top": {"bonds_to_the_slab_Å": {"C1–Co(s)": [1.93, 2.02, 2.1], "C3–Co(s)": [2.05], "C5–Co(s)": [2.01], "C7–Co(s)": [1.92, 2.19, 2.25], "H8–Co(s)": [1.53], "C9–Co(s)": [2.03], "O10–Co(s)": [1.99, 2.19]}, "own_bonds_Å": {"C1–C3": 1.43, "C3–C5": 1.49, "C5–C7": 1.45, "C7–C9": 1.45, "C9–O10": 1.36, "C9–C11": 1.5, "C11–C14": 1.54}, "bader_charge_e": -1.36, "bader_charges_e": {"C1": -0.43, "C3": -0.09, "C5": -0.11, "C7": -0.27, "C9": 0.47, "O10": -1.06, "C11": 0.06, "C14": 0.03}, "work_function_eV": {"clean": 5.21, "with_it": 4.19}, "d_band_centre_of_the_bonded_atoms_when_clean_eV": -1.39, "moment_of_the_cell_μB": {"clean": 106.89, "with_it": 103.64}, "largest_move_of_a_slab_atom_Å": 0.1, "wavenumbers_cm-1": "841i 69 87 124 165 189 213 226 273 291 348 377 390 421 425 460 494 542 566 615 683 742 771 793 848 953 960 1009 1035 1092 1119 1175 1184 1208 1254 1286 1314 1329 1359 1419 1445 1454 1772 2647 2935 2946 2949 2951 2978 3015 3023", "structure_Å": "C1 0.00 0.00 1.43; H2 0.90 -0.48 1.92; C3 -0.39 1.25 1.99; H4 0.27 1.76 2.71; C5 -1.82 1.69 1.95; H6 -2.51 1.16 2.62; C7 -2.12 3.05 1.55; H8 -0.84 4.11 1.47; C9 -3.28 3.81 1.98; O10 -3.37 5.11 1.60; C11 -4.19 3.40 3.11; H12 -4.31 2.31 3.11; H13 -5.19 3.84 2.91; C14 -3.65 3.89 4.46; H15 -3.54 4.98 4.46; H16 -4.33 3.60 5.27; H17 -2.66 3.44 4.67; Co(s) 1.39 -0.67 0.01; Co(s) 0.17 1.45 0.03; Co(s) -1.12 -0.76 0.06; Co(s) -2.35 1.41 0.03; Co(s) -1.08 3.61 0.04; Co(s) -3.62 3.48 0.01; Co(s) -2.32 5.78 0.05; Co(s) -4.83 5.69 0.07"}}, "run_times": ["a search for a fragment's poses with the learned potential PET-MAD (81 atoms): 900 s on 16 vCPUs (AMD EPYC).", "a search for a step's saddles with the learned potential PET-MAD (81 atoms): 1,341 s on 16 vCPUs (Intel Xeon).", "rev-vdW-DF2 search for a saddle and its ends in our DFT code, with the learned potential PET-MAD choosing the steps (81 atoms): 847 s on 16 vCPUs (AMD EPYC).", "rev-vdW-DF2 relaxation of a slab in our DFT code (64 atoms): 82 s on 16 vCPUs (Intel Xeon).", "rev-vdW-DF2 single point on a slab in our DFT code, with a search for lower electronic states, 3 runs (64 to 81 atoms): 125 to 431 s each on 16 vCPUs (AMD EPYC, Intel Xeon).", "r²SCAN+rVV10 single point on a slab in our DFT code, with a search for lower electronic states, 2 runs (64 to 81 atoms): 301 to 302 s each on 16 vCPUs (AMD EPYC).", "optB88-vdW single point on a slab in our DFT code, with a search for lower electronic states, 2 runs (64 to 81 atoms): 136 to 186 s each on 16 vCPUs (AMD EPYC).", "RPBE single point on a slab in our DFT code, with a search for lower electronic states, 2 runs (64 to 81 atoms): 103 to 496 s each on 16 vCPUs (AMD EPYC, Intel Xeon).", "searches for saddles and their ends with a learned potential, and not DFT (81 atoms): 14 s on one shared H100.", "rev-vdW-DF2 force constants of an adsorbate by finite differences in our DFT code, 3 runs (81 atoms): 937 to 2,601 s each on 16 vCPUs (AMD EPYC, Intel Xeon)."]}